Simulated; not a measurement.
{"formula": "BiCr2GeO8", "space_group": "Cmmm", "property": "magnetic ground state among collinear orders", "method": {"name": "r²SCAN+U (U = 1 eV on Cr)", "program": "dft", "known_error": "On oxides and halides with a U in our tests, it told rightly whether a magnet has a net moment or is an antiferromagnet in 158 of 184, missed measured ordered moments by 0.3 μB on average, and gave an order to 10 of 11 that really have none. Its competing phases and elements may have used any of our builds. Put on one zero, their energies agreed within 0.13 meV per atom in nine of ten, but about one magnetic run in fifty ended in another state."}, "notes": ["The moments are spins alone, and a site's is that within a sphere whose radius is about 0.4 of its atom's shortest bond.", "A label such as O2 counts that element's sites, in the structure's order.", "The values with spin–orbit coupling rest on a further run, with no atom moved and the spins started along c. All the others leave it out.", "The polarisation is averaged over about 0.1 eV."], "caution": "Some of these results are doubtful; see the notes after them.", "values": {"magnetic_order": "ferromagnetic", "kind_of_order_is_decided_in_this_method": true, "net_moment_μB_per_formula_unit": 5.0, "magnetisation_T": 0.46, "site_moments_μB": {"Cr": 2.18, "O2": -0.14}, "spin_polarisation_at_fermi_level_percent": 100, "whole_band_gap_of_the_insulating_spin_eV": 1.34, "with_spin_orbit": {"sizes_of_spin_moments_μB": {"Cr": 2.18}, "net_spin_moment_μB_per_formula_unit": 5.0}, "without_it_on_the_same_k_points": {"sizes_of_spin_moments_μB": {"Cr": 2.18}, "net_spin_moment_μB_per_formula_unit": 5.0}, "list_of_orders": [{"order": "parallel spins", "energy_meV_per_magnetic_atom": 0}, {"order": "spins opposed in none of the Cr–Cr pairs at 2.89 Å, none at 3.22 Å and 1/4 at 4.56 Å", "energy_meV_per_magnetic_atom": 8.8}, {"order": "spins opposed in none of the Cr–Cr pairs at 2.89 Å, all at 3.22 Å and none at 4.56 Å", "energy_meV_per_magnetic_atom": 15.1}, {"order": "spins opposed in none of the Cr–Cr pairs at 2.89 Å, none at 3.22 Å and half at 4.56 Å", "energy_meV_per_magnetic_atom": 18.3}, {"order": "spins opposed in all of the Cr–Cr pairs at 2.89 Å, none at 3.22 Å and all at 4.56 Å", "energy_meV_per_magnetic_atom": 84}]}, "structure": {"cell": {"a": 6.428, "b": 6.461, "c": 6.112}, "sites": [["Bi", "2a", 0, 0, 0], ["Cr", "4l", 0, 0.5, 0.2634], ["Ge", "2d", 0, 0, 0.5], ["O", "4g", 0.3197, 0, 0], ["O", "4h", 0.3028, 0, 0.5], ["O", "8n", 0, 0.1973, 0.2732]], "relaxed_in": "r²SCAN+U (U = 1 eV on Cr)", "starting_structure": "a calculated one from the Alexandria database"}, "ground_state": {"method": "r²SCAN+U", "program": "dft", "energy_above_hull_meV_per_atom": 103}, "notes_on_the_results": {"notes": ["By their coarse meshes of k-points, the list's energies can be several meV off.", "This is the lowest state found from 14 collinear starts. The list's distances and energies, per Cr, are from rougher runs with fewer k-points, on the structure relaxed from parallel spins. With the two compared states relaxed and with the full k-points, the best other state of short period (spins opposed in none of the pairs at 2.89 Å, none at 3.22 Å and half at 4.56 Å) lies 17.1 meV per Cr higher. An order that turns over less often, as with two layers up and two down, or unevenly, as with one spin in four, lies closer to parallel spins, at +8.5 meV per Cr with the full k-points, but isn't counted as the best other state. At least one more order whose period is longer than the shortest in its direction lies closer too, and isn't counted either. The list leaves out further states, from +32 up.", "The electrons with a U may settle in several states, and this is the lowest that a search found in this cell.", "It is a half-metal, with its gap in the minority spin.", "The crystal comes out as a metal with its U, which suits insulators: a U favours moments, and an order of charges or orbitals that would open a gap can be missed."]}}